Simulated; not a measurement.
{"formula": "Bi4Mg(P2O7)4", "space_group": "P1", "property": "spin–orbit splittings at the band edges", "method": {"name": "r²SCAN with spin–orbit coupling", "program": "dft", "known_error": "In our tests on 11 semiconductors with no atom heavier than tellurium, r²SCAN's split-off energies were typically 5% under the measured ones (in Carrier and Wei, arXiv:cond-mat/0403409), while its gaps are usually too narrow, and its spin splittings have had only one test against measurement (Sakano et al., arXiv:1205.3005)."}, "notes": ["The bands, and so the gap, were made self-consistent with spin–orbit coupling, with no atom moved.", "Coordinates of k are in the reciprocal axes of the conventional cell."], "caution": "The crystal's structure or ground state is in some doubt; see the notes after the results.", "values": {"r²SCAN_gap_without_the_coupling_eV": 0.46, "r²SCAN_gap_with_the_coupling_eV": 0.47, "valence_top_at": "near k = (0.23, −0.38, 0)", "conduction_bottom_at": "Γ", "valence_spin_splitting_meV": 8, "conduction_spin_splitting_meV": 0, "conduction_spin_splitting_coefficient_α_eV_Å": "under 0.05"}, "structure": {"cell": {"a": 5.125, "b": 8.889, "c": 13.236, "alpha": 77.73, "beta": 88.97, "gamma": 87.98}, "sites": [["Bi", "1a", 0, 0, 0], ["Bi", "1a", 0.0227, 0.5669, 0.4938], ["Bi", "1a", 0.5448, 0.4863, 0.0368], ["Bi", "1a", 0.577, 1.017, 0.5319], ["Mg", "1a", 0.0449, 0.167, 0.7297], ["P", "1a", 0.0356, 0.6661, 0.8904], ["P", "1a", 0.0442, 0.2853, 0.1656], ["P", "1a", 0.0422, 0.2367, 0.4005], ["P", "1a", 0.0654, 0.8291, 0.6714], ["P", "1a", 0.4779, 0.81, 0.1278], ["P", "1a", 0.5101, 0.245, 0.8613], ["P", "1a", 0.5247, 0.7653, 0.3581], ["P", "1a", 0.532, 0.3642, 0.6476], ["O", "1a", 0.0311, 0.6814, 0.7706], ["O", "1a", 0.1009, 0.2197, 0.2817], ["O", "1a", 0.1026, 0.1595, 0.1095], ["O", "1a", 0.1543, 0.3893, 0.4076], ["O", "1a", 0.1873, 0.7997, 0.1156], ["O", "1a", 0.1849, 0.0961, 0.4646], ["O", "1a", 0.2081, 0.4312, 0.1285], ["O", "1a", 0.2394, 0.7281, 0.3785], ["O", "1a", 0.2893, 0.138, 0.8551], ["O", "1a", 0.3277, 0.6388, 0.9214], ["O", "1a", 0.3554, 0.837, 0.6512], ["O", "1a", 0.3703, 0.2256, 0.6421], ["O", "1a", 0.4468, 0.5137, 0.579], ["O", "1a", 0.4812, 0.3885, 0.7675], ["O", "1a", 0.4734, 0.3041, 0.9625], ["O", "1a", 0.5497, 0.8399, 0.2356], ["O", "1a", 0.5862, 0.9465, 0.0505], ["O", "1a", 0.61, 0.8964, 0.405], ["O", "1a", 0.6256, 0.6562, 0.1192], ["O", "1a", 0.7092, 0.6267, 0.3761], ["O", "1a", 0.7523, 0.3409, 0.1575], ["O", "1a", 0.7509, 0.2277, 0.417], ["O", "1a", 0.7789, 0.171, 0.854], ["O", "1a", 0.8242, 0.329, 0.64], ["O", "1a", 0.8837, 0.5189, 0.9377], ["O", "1a", 0.9096, 0.7851, 0.5866], ["O", "1a", 0.9158, 0.807, 0.9189], ["O", "1a", 0.9446, 0.9713, 0.7021]], "relaxed_in": "r²SCAN", "starting_structure": "a calculated one from the Materials Project"}, "ground_state": {"method": "r²SCAN", "program": "dft", "energy_above_hull_meV_per_atom": 70, "magnetic_order": "none"}, "notes_on_the_results": {"notes": ["Without the coupling, neither edge is a threefold level that lies clear of the other bands, so no split-off energy is given.", "Spins at the valence edge: the band's two branches lie 7.8 meV apart. The edge is a valley away from the k-points at which time reversal makes them meet, so it has no linear coefficient. Of such points the band comes nearest to the edge at the zone-boundary point k = (0, 0.5, 0), 25 meV lower, near which its branches part by 2αk, with α of 0.06 eV Å roughly along [0 1 0] and next to nothing across it.", "Spins at the conduction edge: the band's two branches lie within 1 meV of each other. Near Γ they have no splitting that is linear in k, or one with a coefficient under 0.05 eV Å. The fit gives about 0.005, which is too small to be resolved here.", "The remaining notes are on the crystal's structure and ground state.", "Learned potentials relaxed some other structures of this formula and put them higher, and DFT didn't calculate them, so one may still be lower.", "The ground state's band edges weren't searched for again with spin–orbit coupling, so its gap with that may be too wide.", "In r²SCAN, a gap as narrow as this crystal's is often half the real one, or less."]}, "run_times": {"this_property": ["r²SCAN+SOC single point with band energies (41 atoms, 30 k-points, with a search for the band edges over many further k-points): 4.3 min on 16 vCPUs (AMD EPYC)."]}}